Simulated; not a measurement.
{"formula": "La2RuIrB2N2", "space_group": "P-4m2", "property": "orbital make-up of the electronic states", "method": {"name": "r²SCAN, with Löwdin's projections of the states", "program": "our DFT code", "known_error": "In our tests on 61 crystals, our DFT code and VASP agreed within 0.05 eV on a centre and 1 point on a share nine times in ten, but another choice of orbitals often changes a share by 10 to 60% of itself, and typically moves a centre by 0.1 eV, or by 0.3 for an early metal's d and 0.7 for a metal's p."}, "notes": ["Our DFT code projects the states on free atoms' orbitals, made orthogonal by Löwdin's method, and our own script averages over energy, so counts and shares are approximate.", "A shell's centre is the mean energy of the middle 80% of its filled states, over all its element's atoms, and its marks are the means around their 10% and 90% points. Its count includes its share of the bonds, so a formally empty shell has one too.", "What a shell has below the lowest energy that is counted, as in the 2s bands of N, O and F, is left out, so its count can be short.", "Energies are from the Fermi level, and states are counted down to −12 eV. A shell may have gaps between its marks, so its centre is a mean and needn't be a level. Weight in a distant band can pull a mark far out, and the centre too.", "Densities of states are of both spins, and are converged to about 5%, except beside narrow peaks and in dips. Those at the Fermi level are averaged over about 0.1 eV, so beside a steep edge they take in its tail.", "The rest of the states lies in shells that aren't named, such as most elements' outer s, or in no orbital, as between the atoms. Most metals' empty p shells aren't projected on, so their neighbours' counts and shares take in part of that weight.", "The d shell of La is wide enough to take in part of the neighbours' states, so its weight in the filled states and at the Fermi level can be too high.", "The f shell of La is empty in the free atom, so its count is mixed in from other states, and its weight in the filled states and at the Fermi level depends much on the projection.", "These states are calculated without spin–orbit coupling, which would split Ir 5d."], "values": {"filled_shells": {"La 5d": {"electrons_per_atom": 1.6, "centre_eV": -3.28, "lower_mark_eV": -6.4, "upper_mark_eV": -0.9}, "La 4f": {"electrons_per_atom": 0.2, "centre_eV": -2.45, "lower_mark_eV": -5.5, "upper_mark_eV": -0.7}, "Ru 4d": {"electrons_per_atom": 7.3, "centre_eV": -2.3, "lower_mark_eV": -5.7, "upper_mark_eV": -0.5}, "Ir 5d": {"electrons_per_atom": 7.8, "centre_eV": -3.16, "lower_mark_eV": -6.0, "upper_mark_eV": -0.9}, "B 2p": {"electrons_per_atom": 2.0, "centre_eV": -4.46, "lower_mark_eV": -6.7, "upper_mark_eV": -1.3}, "N 2p": {"electrons_per_atom": 3.9, "centre_eV": -3.66, "lower_mark_eV": -5.9, "upper_mark_eV": -1.5}}, "states_at_the_fermi_level_per_eV_per_atom": 0.3, "mean_states_per_eV_per_atom_in_ranges_from_the_fermi_level": {"−1.5 to 0 eV": 0.55, "−0.3 to 0 eV": 0.37, "0 to 0.3 eV": 0.3, "0 to 1.5 eV": 0.31}, "shares_at_the_fermi_level_percent": {"Ru 4d": 31, "Ir 5d": 20, "La 5d": 19, "B 2p": 15, "N 2p": 5, "La 4f": 3, "the rest": 8}, "states_at_the_fermi_level_per_eV_per_atom_of_its_element": {"La 5d": 0.23, "La 4f": 0.031, "Ru 4d": 0.74, "Ir 5d": 0.49, "B 2p": 0.18, "N 2p": 0.055}}, "structure": {"cell": {"a": 3.833, "c": 7.688}, "sites": [["La", "2g", 0, 0.5, 0.3288], ["Ru", "1a", 0, 0, 0], ["Ir", "1b", 0.5, 0.5, 0], ["B", "2g", 0, 0.5, 0.8493], ["N", "2g", 0, 0.5, 0.6564]], "relaxed_in": "r²SCAN", "starting_structure": "a calculated one from the Open Quantum Materials Database"}, "ground_state": {"method": "r²SCAN", "program": "our DFT code", "energy_above_hull_meV_per_atom": 8, "magnetic_order": "none"}, "notes_on_the_results": {"notes": ["Within 1.5 eV of the Fermi level the density of states, per eV and atom and averaged over about 0.1 eV, is highest (0.90) at −1.10 eV. Within 1.5 eV of the Fermi level it is lowest (0.22) at +0.70 eV."]}, "run_times": {"this_property": ["Our DFT code, r²SCAN single point with density of states (8 atoms, 405 k-points, 2,601-point k-mesh for the density of states): 61 s on 4 vCPUs (AMD EPYC)."]}}